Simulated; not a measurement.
{"formula": "TaFeRuZn", "space_group": "F-43m", "property": "orbital make-up of the electronic states", "method": {"name": "r²SCAN, with Löwdin's projections of the states", "program": "our DFT code", "known_error": "In our tests on 61 crystals, our DFT code and VASP agreed within 0.05 eV on a centre and 1 point on a share nine times in ten, but another choice of orbitals often changes a share by 10 to 60% of itself, and typically moves a centre by 0.1 eV, or by 0.3 for an early metal's d and 0.7 for a metal's p."}, "notes": ["Our DFT code projects the states on free atoms' orbitals, made orthogonal by Löwdin's method, and our own script averages over energy, so counts and shares are approximate.", "A shell's centre is the mean energy of the middle 80% of its filled states, over all its element's atoms, and its marks are the means around their 10% and 90% points. Its count includes its share of the bonds, so a formally empty shell has one too.", "In our tests against measurement (in arXiv:1505.05245 and arXiv:2007.11150), r²SCAN put the d states of Zn and Cd 1.6 to 3.2 eV too high.", "Energies are from the Fermi level, and states are counted down to −12 eV, or −17 for Ta 5d and Zn 3d. A shell may have gaps between its marks, so its centre is a mean and needn't be a level. Weight in a distant band can pull a mark far out, and the centre too.", "Densities of states are of both spins, and are converged to about 5%, except beside narrow peaks and in dips. Those at the Fermi level are averaged over about 0.1 eV, so beside a steep edge they take in its tail.", "The rest of the states lies in shells that aren't named, such as most elements' outer s, or in no orbital, as between the atoms. Most metals' empty p shells aren't projected on, so their neighbours' counts and shares take in part of that weight.", "These states are calculated without spin–orbit coupling, which would split Ta 5d.", "The remaining notes are on the crystal's structure and ground state.", "r²SCAN puts the magnetic metals Cr, Fe and Co too low in energy beside many of their compounds, so one that has been made can seem unstable, most of all where that element is among its competing phases.", "r²SCAN can give a metal moments that are too large, or that the real one lacks, and can choose the wrong order."], "caution": "The crystal's structure or ground state is in some doubt; see the notes after the results.", "structure": {"cell": {"a": 6.076}, "sites": [["Ta", "4a", 0, 0, 0], ["Fe", "4c", 0.25, 0.25, 0.25], ["Ru", "4d", 0.75, 0.75, 0.75], ["Zn", "4b", 0.5, 0.5, 0.5]], "relaxed_in": "r²SCAN", "starting_structure": "a calculated one from the Open Quantum Materials Database"}, "values": {"filled_shells": {"Ta 5d": {"electrons_per_atom": 4.1, "centre_eV": -2.79, "lower_mark_eV": -5.5, "upper_mark_eV": -0.8}, "Fe 3d": {"electrons_per_atom": 6.8, "centre_eV": -2.26, "lower_mark_eV": -4.0, "upper_mark_eV": -0.5}, "Ru 4d": {"electrons_per_atom": 7.5, "centre_eV": -2.67, "lower_mark_eV": -4.9, "upper_mark_eV": -1.0}, "Zn 3d": {"electrons_per_atom": 9.9, "centre_eV": -7.15, "lower_mark_eV": -7.3, "upper_mark_eV": -6.5}}, "states_at_the_fermi_level_per_eV_per_atom": 0.33, "mean_states_per_eV_per_atom_in_ranges_from_the_fermi_level": {"−1.5 to 0 eV": 0.83, "−0.3 to 0 eV": 0.32, "0 to 0.3 eV": 0.67, "0 to 1.5 eV": 0.5}, "shares_at_the_fermi_level_percent": {"Fe 3d": 50, "Ru 4d": 19, "Ta 5d": 13, "Zn 3d": 1, "the rest": 17}, "states_at_the_fermi_level_per_eV_per_atom_of_its_element": {"Ta 5d": 0.18, "Fe 3d": 0.65, "Ru 4d": 0.25, "Zn 3d": 0.012}}, "ground_state": {"method": "r²SCAN", "program": "our DFT code", "energy_above_hull_meV_per_atom": 131, "magnetic_order": "antiferromagnetic"}, "notes_on_the_results": {"notes": ["Within 1.5 eV of the Fermi level the density of states, per eV and atom and averaged over about 0.1 eV, is highest (1.23) at −0.40 eV. Within 1.5 eV of the Fermi level it is lowest (0.11) at the upper end of that range.", "The remaining notes are on the crystal's structure and ground state.", "In its magnetic order, a distortion strains the crystal by up to 3.0%, which is averaged out in the structure that is given."]}, "run_times": {"this_property": ["Our DFT code, r²SCAN single point with density of states (16 atoms, 7×7×7 k-mesh, 12×12×12 k-mesh for the density of states, spin-polarised): 3.4 min on 16 vCPUs (Intel Xeon)."]}}